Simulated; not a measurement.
{"formula": "TlLa2InO6", "space_group": "P2_1/c", "property": "Bader charges", "method": {"name": "r²SCAN, with Bader's analysis of the density", "program": "our DFT code", "known_error": "In our tests on over 100 crystals, our DFT code's and VASP's mean charges of an element differed by 0.01 e in the median, and by about 0.3 e at most, in perchlorates, where our DFT code's match a calculation with all the electrons."}, "notes": ["A Bader charge is not an oxidation state: in a salt it's usually smaller, and in an alloy it also counts how the atoms share the space.", "Our own script averages the atoms' charges, and gives any maximum of the density on a bond between two like atoms of a non-metal or metalloid to those atoms.", "The values leave out spin–orbit coupling.", "The remaining notes are on the crystal's structure and ground state.", "The gap of an oxide of Zn, Cd, In or tetravalent Sn in r²SCAN is often half the real one."], "values": {"mean_charges_e": {"Tl": 1.57, "La": 2.16, "In": 1.93, "O": -1.3}, "mean_basin_volumes_Å3": {"Tl": 15.2, "La": 18.5, "In": 11.4, "O": 13.8}}, "structure": {"cell": {"a": 5.774, "b": 6.056, "c": 10.156, "beta": 124.5}, "sites": [["Tl", "2a", 0, 0, 0], ["La", "4e", 0.2312, 0.0586, 0.7489], ["In", "2d", 0.5, 0, 0.5], ["O", "4e", 0.1346, 0.1886, 0.4376], ["O", "4e", 0.2463, 0.7005, 0.4323], ["O", "4e", 0.3811, 0.0549, 0.257]], "relaxed_in": "r²SCAN", "starting_structure": "a calculated one from the Alexandria database"}, "ground_state": {"method": "r²SCAN", "program": "our DFT code", "energy_above_hull_meV_per_atom": 23, "magnetic_order": "none"}, "run_times": {"this_property": ["Our DFT code, r²SCAN single point with Bader charges (20 atoms, 140 k-points): 15 s on 16 vCPUs (Intel Xeon)."]}}